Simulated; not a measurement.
{"formula": "Hf2Zn2In", "space_group": "P4/mbm", "property": "electric field gradients and quadrupole couplings", "method": {"name": "r²SCAN", "program": "dft", "known_error": "In our tests on 74 crystals, 83 quadrupole couplings of various elements lay typically 10% from the measured ones, and within 25% four times in five, though small ones can be far off."}, "notes": ["The gradients are for atoms at rest. Vzz is the tensor's principal value of largest size. A coupling is the size of eQVzz/h, for the isotope's tabulated quadrupole moment Q (Stone, IAEA, INDC(NDS)-0833, 2021).", "Spin–orbit coupling is left out, which can move the gradients at and beside Hf and In. In our tests it moved some heavy elements' by next to nothing, and Bi's in Bi₂Se₃ by over half."], "caution": "Some of these results are doubtful; see the notes after them.", "values": {"sites": {"Hf": {"Vzz_1e21_V_per_m2": 25.5, "asymmetry": 0.26, "isotope": "177Hf", "quadrupole_coupling_size_MHz": 2078, "highest_NQR_line_MHz": 442}, "Zn": {"Vzz_1e21_V_per_m2": -2.34, "asymmetry": 0.69, "isotope": "67Zn", "quadrupole_coupling_size_MHz": 6.89, "highest_NQR_line_MHz": 1.92}, "In": {"Vzz_1e21_V_per_m2": 4.51, "asymmetry": 0.0, "Vzz_axis": "along c", "isotope": "115In", "quadrupole_coupling_size_MHz": 84.3, "highest_NQR_line_MHz": 14.0}}}, "structure": {"cell": {"a": 7.355, "c": 3.405}, "sites": [["Hf", "4g", 0.177, 0.677, 0], ["Zn", "4h", 0.3813, 0.8813, 0.5], ["In", "2b", 0, 0, 0.5]], "relaxed_in": "r²SCAN", "starting_structure": "a calculated one from the Alexandria database"}, "ground_state": {"method": "r²SCAN", "program": "dft", "energy_above_hull_meV_per_atom": 49, "magnetic_order": "none"}, "notes_on_the_results": {"notes": ["By Löwdin's projections, In's p orbital along the axis of Vzz holds 0.80 electrons, and the two across it 0.97 each on average. These counts move charge from anions to cations, so they compare only between sites with like neighbours, and to about 0.03 electron. In our tests an imbalance of under 0.2 electron followed the gradient poorly.", "At Hf and Zn, a coarser mesh of k-points may change the gradient by up to a quarter, or by 0.04 × 10²¹ V/m² where it is small.", "The remaining notes are on the crystal's structure and ground state.", "Started from a learned potential's guess instead, DFT relaxes the crystal into another form, with space group P4/mbm and 18.51 Å³ per atom, which is 34 meV per atom lower.", "The crystal lies 49 meV per atom above another structure of this formula, one from OQMD in space group Cmmm."]}, "run_times": {"this_property": ["r²SCAN single point with electric field gradients (10 atoms, 2,048 k-points): 33 s on 16 vCPUs (Intel Xeon).", "r²SCAN single point with electric field gradients (10 atoms, 936 k-points): 69 s on 4 vCPUs (Intel Xeon).", "r²SCAN single point (10 atoms, 500 k-points): 61 s on 4 vCPUs (Intel Xeon).", "Together these used 17 vCPU-minutes."]}}